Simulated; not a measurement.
{"formula": "V2AuN", "space_group": "R-3m", "property": "magnetic ordering temperature, exchange couplings and magnons", "method": {"name": "r²SCAN linear response, with a classical Monte Carlo", "program": "The DFT code and UppASD 6.0.2"}, "notes": ["The spins are turned slightly, with all the electrons free to relax, and the energy is mapped on E = −Σ J e·e over pairs of unit vectors, so a positive J favours parallel spins.", "The Curie–Weiss temperature is much rougher than an ordering temperature, and can have the wrong sign where couplings compete.", "A coupling's neighbours are the number of such pairs that an atom of its first site has, on average.", "The values leave out spin–orbit coupling.", "The remaining notes are on the crystal's structure and ground state.", "r²SCAN can give a metal moments that are too large, or that the real one lacks, and can choose the wrong order."], "caution": "Some of these results are doubtful; see the notes after them.", "structure": {"cell": {"a": 2.951, "c": 19.642}, "sites": [["V", "6c", 0, 0, 0.2192], ["Au", "3a", 0, 0, 0], ["N", "3b", 0, 0, 0.5]], "relaxed_in": "r²SCAN", "starting_structure": "a calculated one from the Alexandria database"}, "values": {"neel_temperature_K": 287, "mean_field_temperature_K": 406, "curie_weiss_temperature_K": -797, "model_keeps_the_order": true, "magnon_bandwidth_meV": 242, "fastest_magnon_speed_km_per_s": 96, "mean_spins_with_what_they_induce_μB": {"V": 0.9}, "chief_couplings": [{"pair": "V–V", "distance_Å": 2.68, "neighbours": 3, "spins": "opposed", "J_meV": -26.3}, {"pair": "V–V", "distance_Å": 2.95, "neighbours": 6, "spins": "parallel", "J_meV": -8.1}, {"pair": "V–V", "distance_Å": 3.98, "neighbours": 3, "spins": "opposed", "J_meV": -20.1}, {"pair": "V–V", "distance_Å": 4.96, "neighbours": 6, "spins": "opposed", "J_meV": -2.3}, {"pair": "V–V", "distance_Å": 5.11, "neighbours": 6, "spins": "parallel", "J_meV": -2.8}, {"pair": "V–V", "distance_Å": 5.63, "neighbours": 3, "spins": "parallel", "J_meV": 5.7}]}, "ground_state": {"method": "r²SCAN", "program": "dft", "energy_above_hull_meV_per_atom": 72, "magnetic_order": "antiferromagnetic"}, "notes_on_the_results": {"notes": ["The state that began with all its spins parallel has lost its moments, and lies 21 meV per spin above this order in r²SCAN, which is far less than parallel spins do in the model. So its spins don't follow the model, and none of these values can be relied on.", "In this calculation it is a metal. The moment on Au (0.10 μB) counts as induced, and not as a spin. Induced moments are by Hirshfeld's partitioning.", "All of one atom's couplings add up to: V +105 meV. In such a sum each counts as positive where it favours this order. The model fades them out between 12 and 24 Å, and each sum is of the faded ones, though the chief couplings are given whole. In the model, parallel spins lie 155 meV per spin above this order, with the structure held.", "In the model this order is stable against every small turn, so no spiral, canting or other order lies lower.", "Moments this small change their size as they turn, which the model leaves out, so the temperatures may be wrong by a factor of two or more. Couplings that oppose this order cancel 50% of those that favour it. The Monte Carlo's figure is sensitive to errors in that share.", "The magnons are from linear spin-wave theory without anisotropy. The higher magnons would be broadened by the electrons' spin flips. The model holds these small moments at a fixed size, so its magnons may be far off.", "The response is on a k-mesh of 1,323 points, with a smearing of 0.1 eV.", "A metal's distant couplings converge slowly. In our test on 142 metals of up to 16 atoms, by the force theorem, a k-mesh 1.5 times as fine, with the couplings faded out by 36 Å, changed the mean-field temperature by a median 1%. It changed those stiffnesses and magnon speeds that we would give as values by a median 3%, and one in ten by over 14%, and it reversed the order's stability against small turns in 9 of the metals."]}, "run_times": {"this_property": ["r²SCAN single point (8 atoms, 196 k-points, spin-polarised, light settings): 6 s on 4 vCPUs (AMD EPYC).", "r²SCAN single point with exchange couplings (8 atoms, 1,323 k-points, spin-polarised): 23 min on 8 vCPUs (Intel Xeon).", "UppASD, classical Heisenberg Monte Carlo temperature scan with the model's ground state and spin waves (4 spins and 4,760 couplings per cell, supercells of some thousands of spins): 13 min on 4 vCPUs (AMD EPYC).", "Together these used 3.9 vCPU-hours."]}}